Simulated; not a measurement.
{"fragment": "CoCl", "formula": "CoCl", "covered_by": "Co*, 3 in the cell, or 2.7 a nm²", "face": "CoSi₂(111)", "about": "Part of a network of reactions for the thermal atomic layer deposition of CoSi2 on itself. The slab was cut from the crystal at rev-vdW-DF2's lattice (a = 5.349 Å), and is 10.7 Å thick, with its lowest 50% of atoms held and Si outermost. In rev-vdW-DF2 it had the lowest surface energy of 18 endings of 9 low-index faces that aren't polar, each in its smallest cell, at chemical potentials midway between those of the film's equilibria with its two neighbouring solids. In rev-vdW-DF2's tests of this slab with Cl, CO and an adatom, a finer k-mesh than the energies' moved an energy of adsorption by up to 0.02 eV (1.6%), a wider cell (where the site was the same) by 0.01 eV (1.2%), and more held layers by 0.09 eV (7.5%), where the percentages are of those energies' mean size.", "method": "Plane-wave PAW DFT in our DFT code. rev-vdW-DF2 made the structures and vibrations, from starts that learned potentials proposed, and r²SCAN+rVV10, optB88-vdW and RPBE are single points on those structures. optB88-vdW is close kin to rev-vdW-DF2, so their agreement shows little. RPBE has no dispersion, so it binds large fragments too weakly, to the slab and to each other. A star marks what is adsorbed. Energies are electronic, with no zero-point energy unless they say so. PET-MAD ran with D3 dispersion. The slab is Co36Si72, with its lowest 54 atoms held, in a cell of 1.12 nm² by 27.5 Å, with a dipole correction. Its k-mesh is 2×2 shifted for structures and 3×3 shifted for energies, which are extrapolated from a Gaussian smearing of 0.2 eV. Each energy had a search for lower electronic states. rev-vdW-DF2's also tested for a magnet, and the other methods have spin only where it found one. In a bond or a structure the slab's atoms are marked (s) and the layer's (l), and z is from the slab's highest atom under the layer alone. Atoms count as bonded within 1.22 times the sum of their covalent radii plus 0.1 Å, and hollows of different stacking aren't told apart. Wavenumbers are with the slab held still, so by the reduced mass the stretch of a bond to one of its atoms is too low, by up to about half where that atom is much the lighter. The layer is held still too, so the stretch of a heavy atom's bond to one of its light atoms can be several times too low. The layer serves as the surface. Its atoms stay near their places in the lowest arrangement found in which all touch the slab, and none of the slab's moves by over about 1.8 Å. Each energy is taken against that layer alone. Whatever the equation names is added to the whole layer. Whether such a layer would form, or last at a process's temperature, isn't tested here.", "the_layer_alone_in_rev-vdW-DF2": {"copies_by_their_bonds": {"Co to 3 Co and 4 Si": 3}}, "known_errors": ["Against 9 binding energies of H, O and small molecules on Ru, Rh and Ir, derived from measurements, the mean absolute error was 0.33 eV (29% of the mean size) in rev-vdW-DF2, 0.49 (43%) in r²SCAN+rVV10, 0.33 (29%) in optB88-vdW and 0.29 (25%) in RPBE. In rev-vdW-DF2, all of them were too strong. RPBE's error is mostly that of NH₃ and two alkanes, which it binds too weakly or not at all. In rev-vdW-DF2, 7 differences between them of over 0.2 eV (0.61 on average) were 25% off, and 100% had the right sign. So rev-vdW-DF2 missed our pass mark (0.2 eV and 25%, with differences under 50% off and 85% right in sign). Trends between faces are barely tested. No measured case had a halogen, a precursor or a large ligand, or was on Mo or a compound.", "In all 26 whole reactions that were checked against tabulated enthalpies (of metal halides, carbonyls and RuO₄), all four methods put the way from the gaseous precursor to the film too far uphill, by a mean 1.6 to 1.9 eV a molecule (47% to 57% of the mean size). Their spread doesn't show this error, and how it's shared among the steps is unknown.", "That check is of clean faces. Among spectators only two values were checked, water's binding among O on Ru and CO's barrier to burning among O on Rh (with 0.44 of a layer, against the measured 0.5), and the mean absolute error was 0.18 eV (20% of the mean size) in rev-vdW-DF2, 0.33 (37%) in r²SCAN+rVV10, 0.18 (21%) in optB88-vdW and 0.27 (30%) in RPBE. These are too few for a pass.", "A lower arrangement may exist. A fragment that is no step's reactant has seldom had such a start.", "Of 161 random states and tops on covered faces, a search twice as long from another seed found one lower by over 0.1 eV for 29 (18%), by 1.12 eV at most, and only a higher one for 25. It found one for 1 of the 2 that had none.", "In 14 random cases with no spin in the narrower cells, VASP's r²SCAN+rVV10 gave the saddles' heights over their two ends within 0.008 eV of this program's on average (1.0% of their mean size), and 0.04 eV at worst."], "search": "The learned potential PET-MAD relaxed 40 starts, and then 16 changes to the lowest. Another learned potential relaxed the lowest again, with more starts. DFT relaxed 5 of the proposed structures.", "reaction": "Co(solid) + HCl(g) → CoCl* + 0.5 H2(g)", "its_energy_eV": {"covered": {"rev-vdW-DF2": -1.06, "r²SCAN+rVV10": -0.93, "optB88-vdW": -1.06, "RPBE": -0.73, "range": "0.33 eV, 35% of their mean size (0.13 eV without RPBE)", "signs": "agree"}, "clean": {"rev-vdW-DF2": -1.17, "r²SCAN+rVV10": -1.05, "optB88-vdW": -1.18, "RPBE": -0.95}}, "rise_from_the_clean_face_eV": {"rev-vdW-DF2": 0.11, "r²SCAN+rVV10": 0.12, "optB88-vdW": 0.11, "RPBE": 0.22, "range": "0.11 eV, 79% of their mean size (0.01 eV without RPBE)", "signs": "agree"}, "in_rev-vdW-DF2": {"bonded": "Co to 3 Co and 4 Si; Cl to 1 Co", "bonded_on_the_clean_face": "Co to 3 Co and 4 Si; Cl to 1 Si", "bonds_to_the_slab_Å": {"Co1–Si(s)": [2.29, 2.29, 2.31, 2.34], "Co1–Co(s)": [2.55, 2.62, 2.65], "Cl2–Co(l)": [2.33]}, "own_bonds_Å": {"Co1–Cl2": 2.37}, "bader_charge_e": -0.57, "bader_charges_e": {"Co1": -0.07, "Cl2": -0.49}, "work_function_eV": {"the_layer_alone": 4.92, "with_it": 5.1}, "moment_of_the_cell_μB": {"the_layer_alone": 2.09, "with_it": 0.95}, "wavenumbers_cm-1": "75 126 170 197 208 227", "structure_Å": "Co1 0.00 0.00 0.27; Cl2 0.75 1.57 1.88; Si(s) -0.03 -0.14 -2.03; Co(s) -1.87 -1.22 -1.11; Co(s) 1.87 -1.25 -1.12; Co(s) -0.01 2.03 -1.26; Si(s) 1.97 0.89 -0.47; Si(s) 0.05 -2.29 -0.19; Si(s) -1.94 0.97 -0.45; Co(l) 1.70 3.02 0.32"}, "doubts": ["Some of these results are doubtful; see the notes after them."], "notes_on_the_results": {"doubts": ["CoCl* has a moment in r²SCAN+rVV10 that differs from rev-vdW-DF2's by over 2 μB, so that energy may include the slab's own magnetism.", "CoCl* had the program's warning on its electronic state: unconfirmed state.", "The layer alone has a moment in r²SCAN+rVV10 that differs from rev-vdW-DF2's by over 2 μB, so that energy may include the slab's own magnetism."]}, "run_times": ["a search for a fragment's layers with the learned potential PET-MAD (134 atoms): 1,951 s on 16 vCPUs (AMD EPYC).", "anneals by molecular dynamics, and relaxations with a learned potential, and not DFT (111 atoms): 130 s on one shared H100.", "relaxations with a learned potential, and not DFT, 2 runs (111 to 113 atoms): 1 to 6 s each on one shared H100.", "rev-vdW-DF2 relaxation of a slab in our DFT code, 9 runs (111 to 113 atoms): 163 to 832 s each on 16 vCPUs (AMD EPYC, Intel Xeon).", "rev-vdW-DF2 single point on a slab in our DFT code, with a search for lower electronic states, 3 runs (111 to 113 atoms): 344 to 1,060 s each on 32 vCPUs (AMD EPYC, Intel Xeon).", "a search for a fragment's poses with the learned potential PET-MAD (113 atoms): 311 s on 16 vCPUs (Intel Xeon).", "r²SCAN+rVV10 single point on a slab in our DFT code, with a search for lower electronic states, 2 runs (111 to 113 atoms): 398 to 1,315 s each on 32 vCPUs (AMD EPYC, Intel Xeon).", "optB88-vdW single point on a slab in our DFT code, with a search for lower electronic states, 2 runs (111 to 113 atoms): 260 to 1,049 s each on 32 vCPUs (AMD EPYC, Intel Xeon).", "RPBE single point on a slab in our DFT code, with a search for lower electronic states, 2 runs (111 to 113 atoms): 142 to 1,201 s each on 32 vCPUs (AMD EPYC, Intel Xeon).", "rev-vdW-DF2 single point on a slab in our DFT code, with a search for lower electronic states (111 atoms): 697 s on 16 vCPUs (Intel Xeon).", "rev-vdW-DF2 force constants of an adsorbate by finite differences in our DFT code (113 atoms): 1,206 s on 16 vCPUs (Intel Xeon)."]}